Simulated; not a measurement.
{"formula": "Sc4CoRh2Au", "space_group": "R-3m", "property": "Mössbauer parameters", "of": {"nucleus": "197Au"}, "method": {"name": "r²SCAN", "program": "dft", "known_error": "Those of linear gold(I) were 11 to 38% too small, and those of square-planar gold(III) up to 1.9 mm/s off, most of all where the measured one is near zero. These runs use the DFT code's usual PAW data, as the ground state did."}, "notes": ["The hyperfine field rests on the calculated magnetic order, leaves out its orbital and dipolar parts, which can be as large, and isn't given as a value. It has hardly been tested at this nucleus, and may be several times off.", "Spin–orbit coupling is left out, which can move the gradients at and beside Au. In our tests it moved some heavy elements' by next to nothing, and Bi's in Bi₂Se₃ by over half.", "The gradients are those of the magnetic state, whose order, uneven filling of the orbitals or slight distortion can give a site a gradient or an asymmetry that the structure's symmetry forbids.", "The line was fitted to shifts from −1.47 to +2.45 mm/s, so one outside that range may be further off.", "The remaining notes are on the crystal's structure and ground state.", "r²SCAN puts the magnetic metals Cr, Fe and Co too low in energy beside many of their compounds, so one that has been made can seem unstable, most of all where that element is among its competing phases.", "r²SCAN can give a metal moments that are too large, or that the real one lacks, and can choose the wrong order."], "caution": "The crystal's structure or ground state is in some doubt; see the notes after the results.", "values": {"sites": {"Au": {"isomer_shift_mm_per_s": null, "quadrupole_splitting_mm_per_s": -0.16, "Vzz_1e21_V_per_m2": -1.5, "asymmetry": 0, "Vzz_axis": "along c (towards a neighbouring Sc)", "contact_hyperfine_field_T": null}}}, "structure": {"cell": {"a": 4.597, "c": 22.47}, "sites": [["Sc", "6c", 0, 0, 0.1211], ["Sc", "6c", 0, 0, 0.3715], ["Co", "3a", 0, 0, 0], ["Rh", "6c", 0, 0, 0.2503], ["Au", "3b", 0, 0, 0.5]], "relaxed_in": "r²SCAN", "starting_structure": "a calculated one from the Alexandria database"}, "ground_state": {"method": "r²SCAN", "program": "dft", "energy_above_hull_meV_per_atom": 56, "magnetic_order": "antiferromagnetic", "kind_of_order_is_decided_in_this_method": false}, "notes_on_the_results": {"notes": ["The parameters are for atoms at rest. Velocities are for the γ ray of 77.3 keV. The splitting has the sign of eQVzz, for the ground level's tabulated quadrupole moment Q of +547 mb (Stone, IAEA, INDC(NDS)-0833, 2021).", "At Au the isomer shift comes out as +5.92 mm/s.", "At Au the calculation gives a contact hyperfine field of zero.", "By Löwdin's projections in the DFT code, Au's d orbitals hold 9.55 electrons, and dxy + dx²−y² − (dxz + dyz)/2 − dz² is 0.00, with z along the axis of Vzz. These counts move charge from anions to cations, so they compare only between sites with like neighbours, and to about 0.03 electron. A positive imbalance makes Vzz more positive, but uneven p orbitals, which aren't counted, often outweigh it.", "The isomer shift is against a source in Pt, from the density at the nucleus by a straight line that is fitted to the measured shifts of 12 sites. It misses those by nearly a fifth of their range, so the shift isn't given as a value.", "The remaining notes are on the crystal's structure and ground state.", "The magnetic order is undecided, since the lowest states are too close to rank with confidence."]}, "run_times": {"this_property": ["r²SCAN single point with electric field gradients (16 atoms, 784 k-points, spin-polarised): 2.6 min on 16 vCPUs (Intel Xeon).", "r²SCAN single point with electric field gradients on a coarser k-mesh as a check (16 atoms, 432 k-points, spin-polarised): 53 s on 16 vCPUs (Intel Xeon).", "r²SCAN single point (16 atoms, 432 k-points, spin-polarised): 37 s on 16 vCPUs (AMD EPYC).", "Together these used 66 vCPU-minutes."]}}